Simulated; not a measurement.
{"formula": "Li2O2", "space_group": "P-6m2", "property": "second-order optical susceptibility", "method": {"name": "r²SCAN perturbation theory to third order, for the electrons at low frequency with the ions held", "program": "The DFT code, with our own scripts for the figures over directions", "known_error": "In our tests on 17 crystals with gaps over 1.5 eV in r²SCAN, a main entry was typically 15% from the one measured with infrared light and at worst 3 times it, in NaNO₂, and small entries were far rougher."}, "notes": ["The response has local fields but no excitons, and keeps r²SCAN's own gap, which is about 2.4 eV on its k-mesh, though a mesh can miss the band edges.", "d is half of χ⁽²⁾, in Voigt's notation with x along a and z along c. Symmetry, and Kleinman's at low frequency, gives the entries that aren't listed, and all change sign in the inverted crystal.", "A powder's d is Kurtz and Perry's root mean square over orientations, which ignores phase matching. The largest d is a size, without its sign.", "Miller's ratio is the powder's d over the cube of the mean linear susceptibility.", "A direction in square brackets is a lattice vector's.", "The remaining notes are on the crystal's structure and ground state.", "The gap in r²SCAN is typically 20 to 30% too narrow, by our tests."], "caution": "The crystal's structure or ground state is in some doubt; see the notes after the results.", "values": {"powder_d_pm_per_V": 0.92, "largest_d_with_pump_and_harmonic_polarised_alike_pm_per_V": 1.34, "light_polarised_for_that_d": "along [1 −1 0]", "d_pm_per_V": {"d22": -1.34}, "refractive_indices_for_light_polarised": {"across c": 1.552, "along c": 1.843}, "miller_ratio_pm_per_V": 0.176}, "structure": {"cell": {"a": 3.096, "c": 3.94}, "sites": [["Li", "1a", 0, 0, 0], ["Li", "1d", "1/3", "2/3", 0.5], ["O", "2i", "2/3", "1/3", 0.1934]], "relaxed_in": "r²SCAN", "starting_structure": "a calculated one from the Alexandria database"}, "ground_state": {"method": "r²SCAN", "program": "dft", "energy_above_hull_meV_per_atom": 31, "magnetic_order": "none"}, "notes_on_the_results": {"notes": ["The remaining notes are on the crystal's structure and ground state.", "The crystal lies 31 meV per atom above another structure of this formula, one from the Materials Project in space group P6_3/mmc."]}, "run_times": {"this_property": ["r²SCAN DFPT Raman tensors and χ⁽²⁾ with their ground state (4 atoms, 384 k-points, 1,960-point k-mesh for the field's response in a reduced basis): 59 s on 16 vCPUs (AMD EPYC)."]}}